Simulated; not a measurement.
{"material": "amorphous SiO₂/largely crystalline HfO₂ with an oxide layer of 50% Be and 50% La, at 3.6×10¹⁴ cations/cm²", "family": "thinner and thicker dipole layers between amorphous silica and largely crystalline hafnia", "design": {"dopant": "La", "codopant": "Be", "share": 50, "cations": 4}, "added_cations_1e14_per_cm2": {"Be": 1.81, "La": 1.81}, "method": "Learned potentials made this structure. NEP89 quenched the two films, and PET-MAD relaxed them, and then, with every mass set to 25 u, melted the middle of the stack at 5000 K, held it at 3200 K for 4.5 ps, cooled it to 1400 K in 9 ps and then to 100 K, and relaxed it. r²SCAN at 500 eV (PAW, Γ point, dipole correction) then relaxed it for up to 12 steps, towards 0.12 eV/Å. Atoms tagged 0 stayed where the potentials put them, and those tagged 2 moved as one body. The undoped stacks' and crystalline oxides' values were calculated beforehand in the DFT code, with the same PAW files. A threshold shift is the vacuum step of a blank, which is the same stack with a layer of HfO₂, less this stack's. The blank's layer has as many cations as this one. What HSE06 adds to the blank is taken from a blank with eight. No cell was tested for whether bonds still join the silica to the hafnia.", "check_against_measurements": "At this dose the method failed its check. With La, Al and Y, mean shifts from the blank were 0.165 V off, where predicting no shift gives 0.166, though the three came out in the measured order. From the stack with no layer, which wasn't the check's zero, they were 0.05 V off. The measured values were interpolated or scaled from other doses, and the other elements and quantities are unchecked at this one. No measured shift was compared for Be. Measured with La alone, in other stacks: −55 mV for each 10¹⁴/cm² (Suarez-Segovia et al., IEEE Electron Device Letters), and −0.35 V from a cap of unknown dose (Sato et al., VLSI Symposium 2008).", "limits": "There is no silicon channel, gate metal or fixed charge, and the layer was put at the interface by hand. The potentials have no explicit long-range electrostatics. PET-MAD's energies favour large dipoles more than r²SCAN's do, so it probably exaggerates differences between layers. The slab's free faces can set its gap. The melt's height is fixed by an assumed volume for each oxide, which the added thickness mostly repeats.", "note": "This is one small glass. Its step scatters from glass to glass by 0.6 to 1.2 V, depending on the layer, so only the mean of many is a prediction. A state's shares are as the DFT code divides it among the atoms, and another division would give other shares.", "zero_of_the_shifts": "The blank only adds HfO₂ to HfO₂, which should shift nothing, yet its vacuum step lies 0.21 ± 0.05 V from that of the stack with no layer, for an unknown cause. So the zero of these shifts is unsure by about that much, and those from the blank were mostly more negative than the measured ones.", "threshold_shift_of_all_cells_V": {"mean": -0.301, "standard_error": 0.077, "cells": 127, "mean_from_the_stack_with_no_layer": -0.089}, "r2SCAN": {"vacuum_step_hafnia_less_silica_eV": -1.864, "slab_gap_eV": 3.863, "highest_filled_state_shares": {"Si": 0.01, "O": 0.94, "Hf": 0.04, "Be": 0.02, "La": 0.0}, "lowest_empty_state_shares": {"Si": 0.0, "O": 0.4, "Hf": 0.6, "Be": 0.0, "La": 0.0}, "threshold_shift_V": 0.121, "largest_force_left_eV_per_angstrom": 0.069, "dopants": {"Be": {"effective_coordination_number": 3.44, "oxygen_bond_angstrom": 1.599, "share_of_its_oxygens_on_Si": 0.29, "share_of_its_oxygens_on_Hf": 1.0}, "La": {"effective_coordination_number": 4.21, "oxygen_bond_angstrom": 2.37, "share_of_its_oxygens_on_Si": 0.5, "share_of_its_oxygens_on_Hf": 0.5}}, "Si_O_Si_bridges": 44, "oxygens_on_one_Si": 8, "O_O_bonds": 0}, "structure_from_the_learned_potentials": {"cell_angstrom": [10.5, 10.5, 28.0], "elements": "Si O O O O O O Si O Si O O Si O Si Si O O O O O O O Si O Si Si Si O Si O O Si O Si O O O Si Si O O O O O O Si Si O O O O O O Si Si O O O O O Si Si O O O O Si O Si O Si O Hf Hf O Hf Hf Hf O O Hf Hf O O Hf Hf O Hf O O O O O O O Hf O Hf Hf O O O Hf O O O O O O Hf O O Hf O O O Hf O O O Hf O O O Hf O Hf O O O O O O O Hf Hf O Hf Hf O O O O O O Be La O La Be O O", "tags": "000101010101000101100110101010011100000101101001111000110010110010111110122221212221221211212122211112212211221111111222222112211121212112212111111111111", "positions_angstrom": [[4.192, 7.309, 6.547], [10.113, 2.678, 7.223], [5.676, 0.878, 5.425], [4.686, 4.734, 12.302], [7.445, 2.252, 6.93], [1.017, 7.811, 10.655], [2.158, 2.069, 6.701], [4.37, 8.922, 12.083], [2.629, 6.923, 6.319], [0.781, 2.196, 12.576], [1.363, 6.406, 8.647], [2.556, 5.622, 10.943], [7.486, 5.762, 8.881], [6.693, 7.176, 8.768], [5.198, 10.013, 6.244], [8.632, 0.214, 10.117], [8.448, 8.192, 6.68], [7.831, 5.358, 10.411], [9.146, 7.409, 11.618], [10.499, 6.681, 6.28], [5.989, 3.708, 5.557], [3.754, 3.313, 10.356], [8.895, 5.101, 12.806], [3.377, 1.341, 7.497], [0.456, 8.741, 12.981], [1.363, 6.176, 7.019], [1.683, 9.808, 13.258], [5.959, 2.256, 6.307], [5.421, 10.096, 12.49], [1.162, 3.162, 7.383], [6.44, 9.789, 7.265], [6.982, 3.358, 12.696], [1.27, 6.272, 10.228], [2.87, 9.632, 12.144], [8.837, 1.728, 7.527], [5.156, 6.067, 6.187], [8.263, 9.516, 9.083], [6.666, 4.734, 7.927], [5.213, 7.354, 9.385], [8.52, 3.517, 13.214], [4.788, 8.552, 5.64], [7.246, 0.802, 14.014], [4.905, 5.81, 9.914], [4.737, 2.256, 7.407], [7.625, 0.374, 11.371], [1.644, 3.34, 8.938], [6.424, 5.077, 6.333], [7.01, 10.253, 12.78], [9.96, 9.996, 10.827], [4.909, 3.447, 14.511], [10.337, 2.863, 16.407], [8.926, 6.031, 8.198], [8.643, 1.626, 9.135], [3.774, 10.405, 6.913], [5.792, 4.251, 13.392], [9.095, 5.793, 11.341], [4.245, 7.67, 8.144], [7.83, 5.786, 5.832], [4.863, 8.398, 10.576], [1.404, 4.589, 6.696], [6.448, 5.61, 14.032], [10.344, 8.547, 11.48], [8.938, 6.659, 6.687], [8.978, 0.225, 6.915], [0.906, 0.725, 13.208], [2.813, 1.052, 8.994], [10.497, 5.362, 10.684], [2.478, 2.39, 9.926], [1.484, 2.059, 11.13], [3.988, 4.859, 10.862], [4.372, 7.731, 13.144], [8.029, 9.513, 7.473], [4.839, 9.682, 18.833], [9.626, 1.579, 22.149], [4.378, 9.412, 21.048], [0.879, 7.974, 22.572], [6.127, 1.577, 22.149], [1.425, 3.61, 15.435], [9.626, 6.828, 22.148], [6.288, 2.296, 16.851], [2.628, 8.296, 20.755], [7.876, 9.415, 21.051], [2.628, 6.825, 22.145], [9.122, 4.95, 17.09], [0.874, 5.533, 22.514], [0.877, 4.162, 21.046], [9.643, 6.305, 18.407], [7.872, 5.535, 22.521], [1.322, 8.353, 17.197], [7.858, 4.162, 19.018], [7.878, 2.728, 22.575], [4.17, 1.792, 18.272], [6.127, 3.048, 20.76], [5.521, 4.903, 16.642], [7.878, 7.977, 22.575], [4.376, 7.974, 22.574], [7.876, 4.165, 21.049], [8.453, 3.301, 14.836], [6.274, 8.415, 17.918], [6.009, 0.916, 18.474], [6.519, 10.316, 16.88], [2.627, 3.045, 20.754], [4.375, 2.724, 22.573], [2.374, 0.889, 18.559], [7.872, 0.286, 22.524], [9.615, 0.326, 20.564], [0.145, 5.031, 15.063], [7.825, 9.492, 18.946], [0.88, 2.724, 22.573], [2.623, 0.321, 20.563], [2.98, 5.835, 18.295], [2.767, 1.884, 15.926], [2.818, 4.474, 16.704], [4.505, 3.151, 16.44], [0.833, 9.571, 18.884], [9.906, 7.8, 16.98], [9.678, 2.609, 12.502], [0.878, 9.412, 21.047], [9.626, 8.3, 20.76], [6.122, 0.325, 20.563], [0.874, 0.283, 22.516], [4.377, 4.163, 21.046], [2.624, 5.571, 20.562], [8.237, 1.601, 18.359], [7.648, 8.863, 13.309], [6.127, 6.826, 22.148], [6.121, 5.574, 20.562], [6.221, 5.307, 18.425], [0.594, 4.41, 18.932], [1.187, 6.902, 18.615], [4.378, 0.283, 22.519], [1.589, 3.204, 13.516], [6.128, 8.299, 20.76], [4.384, 4.401, 18.96], [9.615, 5.575, 20.562], [7.738, 1.231, 15.824], [9.639, 3.196, 18.285], [9.627, 3.05, 20.76], [2.627, 1.576, 22.146], [9.496, 10.498, 18.334], [4.377, 5.532, 22.518], [6.432, 7.737, 16.04], [7.605, 6.873, 18.482], [2.478, 10.104, 17.107], [2.212, 9.672, 14.772], [4.824, 6.916, 18.36], [9.509, 4.19, 15.734], [8.221, 7.173, 14.552], [0.525, 1.609, 18.561], [4.586, 6.722, 15.085], [2.553, 0.34, 15.727], [2.779, 7.15, 16.676], [9.295, 0.112, 16.382]]}, "structure_after_r2SCAN": {"cell_angstrom": [10.5, 10.5, 28.0], "elements": "Si O O O O O O Si O Si O O Si O Si Si O O O O O O O Si O Si Si Si O Si O O Si O Si O O O Si Si O O O O O O Si Si O O O O O O Si Si O O O O O Si Si O O O O Si O Si O Si O Hf Hf O Hf Hf Hf O O Hf Hf O O Hf Hf O Hf O O O O O O O Hf O Hf Hf O O O Hf O O O O O O Hf O O Hf O O O Hf O O O Hf O O O Hf O Hf O O O O O O O Hf Hf O Hf Hf O O O O O O Be La O La Be O O", "tags": "000101010101000101100110101010011100000101101001111000110010110010111110122221212221221211212122211112212211221111111222222112211121212112212111111111111", "positions_angstrom": [[4.192, 7.309, 6.547], [10.113, 2.678, 7.223], [5.676, 0.878, 5.425], [4.786, 4.759, 12.225], [7.445, 2.252, 6.93], [1.11, 7.845, 10.668], [2.158, 2.069, 6.701], [4.395, 8.975, 12.074], [2.629, 6.923, 6.319], [0.842, 2.242, 12.523], [1.363, 6.406, 8.647], [2.585, 5.621, 10.951], [7.486, 5.762, 8.881], [6.693, 7.176, 8.768], [5.198, 10.013, 6.244], [8.653, 0.225, 10.092], [8.448, 8.192, 6.68], [7.849, 5.396, 10.418], [9.21, 7.479, 11.554], [10.499, 6.681, 6.28], [5.989, 3.708, 5.557], [3.774, 3.316, 10.334], [9.015, 5.212, 12.764], [3.377, 1.341, 7.497], [0.508, 8.791, 12.972], [1.363, 6.176, 7.019], [1.687, 9.912, 13.272], [5.959, 2.256, 6.307], [5.502, 10.082, 12.545], [1.162, 3.162, 7.383], [6.44, 9.789, 7.265], [7.098, 3.445, 12.716], [1.322, 6.297, 10.227], [2.923, 9.771, 12.212], [8.837, 1.728, 7.527], [5.156, 6.067, 6.187], [8.263, 9.516, 9.083], [6.666, 4.734, 7.927], [5.213, 7.354, 9.385], [8.649, 3.643, 13.15], [4.788, 8.552, 5.64], [7.406, 0.938, 13.91], [4.904, 5.809, 9.864], [4.737, 2.256, 7.407], [7.639, 0.418, 11.32], [1.644, 3.34, 8.938], [6.424, 5.077, 6.333], [7.103, 10.318, 12.756], [10.007, 10.033, 10.788], [5.006, 3.705, 14.504], [10.761, 3.236, 16.225], [8.926, 6.031, 8.198], [8.643, 1.626, 9.135], [3.774, 10.405, 6.913], [5.914, 4.409, 13.33], [9.139, 5.867, 11.283], [4.245, 7.67, 8.144], [7.83, 5.786, 5.832], [4.868, 8.427, 10.568], [1.404, 4.589, 6.696], [6.618, 5.782, 13.85], [10.417, 8.602, 11.444], [8.938, 6.659, 6.687], [8.978, 0.225, 6.915], [0.85, 0.786, 13.197], [2.813, 1.052, 8.994], [10.53, 5.406, 10.643], [2.5, 2.393, 9.907], [1.513, 2.004, 11.089], [4.016, 4.859, 10.831], [4.289, 7.754, 13.085], [8.029, 9.513, 7.473], [5.257, 10.022, 18.667], [10.024, 1.994, 21.934], [4.776, 9.827, 20.833], [1.277, 8.388, 22.357], [6.525, 1.992, 21.934], [1.813, 3.937, 15.218], [10.024, 7.243, 21.933], [6.587, 2.533, 16.641], [3.026, 8.71, 20.54], [8.274, 9.83, 20.836], [3.025, 7.24, 21.93], [9.49, 5.309, 16.832], [1.272, 5.947, 22.299], [1.275, 4.576, 20.831], [10.038, 6.665, 18.163], [8.27, 5.95, 22.306], [1.675, 8.735, 16.897], [8.271, 4.562, 18.808], [8.276, 3.142, 22.36], [4.572, 2.148, 18.205], [6.525, 3.462, 20.545], [6.019, 5.146, 16.475], [8.276, 8.391, 22.36], [4.774, 8.388, 22.359], [8.273, 4.58, 20.834], [8.748, 3.474, 14.772], [6.686, 8.758, 17.737], [6.409, 1.228, 18.284], [6.89, 10.581, 16.699], [3.025, 3.46, 20.539], [4.773, 3.139, 22.358], [2.75, 1.258, 18.273], [8.27, 0.7, 22.309], [10.013, 0.74, 20.349], [0.491, 5.293, 14.78], [8.214, 9.907, 18.75], [1.277, 3.138, 22.358], [3.02, 0.736, 20.348], [3.297, 6.229, 18.104], [2.95, 2.127, 16.038], [3.178, 4.873, 16.518], [4.843, 3.514, 16.493], [1.207, 9.965, 18.623], [10.262, 8.082, 16.682], [9.772, 2.725, 12.414], [1.275, 9.826, 20.832], [10.024, 8.714, 20.545], [6.52, 0.739, 20.348], [1.272, 0.697, 22.301], [4.775, 4.577, 20.832], [3.022, 5.986, 20.347], [8.61, 1.988, 18.091], [7.833, 8.974, 13.252], [6.525, 7.24, 21.933], [6.519, 5.989, 20.347], [6.638, 5.698, 18.229], [0.987, 4.815, 18.703], [1.534, 7.317, 18.4], [4.775, 0.697, 22.304], [1.774, 3.202, 13.398], [6.526, 8.713, 20.545], [4.769, 4.77, 18.715], [10.012, 5.99, 20.348], [8.062, 1.485, 15.636], [10.029, 3.567, 18.084], [10.024, 3.464, 20.545], [3.025, 1.99, 21.931], [9.892, 10.9, 18.127], [4.774, 5.946, 22.303], [6.876, 7.966, 15.909], [8.024, 7.257, 18.326], [3.045, 10.329, 16.985], [2.155, 9.876, 14.838], [5.199, 7.263, 18.08], [9.897, 4.452, 15.538], [8.622, 7.324, 14.459], [0.884, 1.987, 18.378], [4.956, 6.965, 15.04], [2.796, 0.595, 15.664], [3.105, 7.488, 16.477], [9.684, 0.443, 16.181]]}, "run_times": ["melt and quench of 2 cells with the learned potential PET-MAD, 64 runs (153 atoms): 1,815 to 4,744 s each on 4 vCPUs (AMD EPYC, Intel Xeon).", "r²SCAN relaxation, 127 runs (153 atoms): 96 to 649 s each on 16 vCPUs (AMD EPYC, Intel Xeon).", "HSE06 single point, 4 runs (153 atoms): 370 to 755 s each on 16 vCPUs (AMD EPYC, Intel Xeon)."]}